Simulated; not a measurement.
{"material": "amorphous SiO₂/largely crystalline HfO₂ with an oxide layer of 75% Y and 25% Ga", "family": "dipole layers between amorphous silica and largely crystalline hafnia", "design": {"dopant": "Ga", "codopant": "Y", "share": 75}, "added_cations_1e14_per_cm2": {"Ga": 1.81, "Y": 5.44}, "method": "Learned potentials made this structure. NEP89 quenched the two films, and PET-MAD relaxed them, and then, with every mass set to 25 u, melted the middle of the stack at 5000 K, held it at 3200 K for 4.5 ps, cooled it to 1400 K in 9 ps and then to 100 K, and relaxed it. r²SCAN at 500 eV (PAW, Γ point, dipole correction) then relaxed it for up to 12 steps, towards 0.12 eV/Å. Atoms tagged 0 stayed where the potentials put them, and those tagged 2 moved as one body. The undoped stacks' and crystalline oxides' values were calculated beforehand in the DFT code, with the same PAW files. A threshold shift is the vacuum step of a blank, which is the same stack with a layer of HfO₂, less this stack's.", "check_against_measurements": "This method missed its check: for six elements, differences between mean shifts were 0.32 V off, where 0.25 was allowed and predicting no change gives 0.44. That supports a large change's direction, and not its size. The other quantities are unchecked. No measured shift was compared for Ga. Measured with Y alone, in other stacks: −0.14 V for 0.1 nm of its oxide, and −0.22 V for 0.7 nm (Zheng et al., IEEE Transactions on Electron Devices, 2022).", "limits": "There is no silicon channel, gate metal or fixed charge, and the layer was put at the interface by hand. The potentials have no explicit long-range electrostatics. PET-MAD's energies favour large dipoles more than r²SCAN's do, so it probably exaggerates differences between layers. The slab's free faces can set its gap. The melt's height is fixed by an assumed volume for each oxide, which the added thickness mostly repeats.", "note": "This is one small glass. Its step scatters from glass to glass by 0.6 to 1.2 V, depending on the layer, so only the mean of many is a prediction. A state's shares are as the DFT code divides it among the atoms, and another division would give other shares.", "zero_of_the_shifts": "The blank only adds HfO₂ to HfO₂, which should shift nothing, yet its vacuum step lies 0.26 ± 0.05 V from that of the stack with no layer, for an unknown cause. So the zero of these shifts is unsure by about that much, and those from the blank were mostly more negative than the measured ones. This layer's mean shift is negative from the blank and positive from the stack with no layer, so the calculation doesn't show which way it moves a threshold.", "threshold_shift_of_all_cells_V": {"mean": -0.229, "standard_error": 0.067, "cells": 128, "mean_from_the_stack_with_no_layer": 0.036}, "r2SCAN": {"vacuum_step_hafnia_less_silica_eV": -1.057, "slab_gap_eV": 4.096, "highest_filled_state_shares": {"O": 0.93, "Si": 0.0, "Hf": 0.06, "Ga": 0.0, "Y": 0.0}, "lowest_empty_state_shares": {"O": 0.58, "Si": 0.05, "Hf": 0.18, "Ga": 0.05, "Y": 0.14}, "threshold_shift_V": -0.561, "largest_force_left_eV_per_angstrom": 0.119, "dopants": {"Ga": {"effective_coordination_number": 3.47, "oxygen_bond_angstrom": 1.829, "share_of_its_oxygens_on_Si": 0.86, "share_of_its_oxygens_on_Hf": 0.0}, "Y": {"effective_coordination_number": 5.18, "oxygen_bond_angstrom": 2.244, "share_of_its_oxygens_on_Si": 0.46, "share_of_its_oxygens_on_Hf": 0.54}}, "Si_O_Si_bridges": 38, "oxygens_on_one_Si": 20, "O_O_bonds": 0}, "structure_from_the_learned_potentials": {"cell_angstrom": [10.5, 10.5, 29.0], "elements": "O O O O Si O Si O O O O O Si O O Si Si Si O Si Si O O O Si O Si O O Si O O O Si O O O O O Si Si O O Si O O O O O Si Si O O O O O O Si Si O Si O O O Si Si O O Si O O Si O O Hf Hf O O O O O O O O O Hf Hf O Hf O Hf Hf Hf Hf O O Hf O Hf O O O O O O O O Hf Hf O Hf Hf Hf O O O Hf O O O O O O Hf O Hf O O O O O O Hf Hf O O O Hf O O O O Hf Hf Ga O Y O O O Y O O O O Y O O O Y O Y Ga Y", "tags": "10110000110111101011100100001110110111110001000101110100000011100101001011211212112221121211122221221211121222221122222121121111121221211112221211111111111111111111", "positions_angstrom": [[2.513, 7.488, 10.55], [8.443, 6.073, 7.809], [7.14, 7.403, 15.183], [4.286, 8.877, 9.413], [9.724, 2.888, 8.291], [2.887, 0.908, 7.995], [4.263, 3.494, 6.963], [10.034, 6.24, 5.8], [0.764, 9.283, 10.118], [8.497, 1.295, 15.756], [4.219, 4.968, 6.296], [9.947, 6.473, 10.172], [3.453, 1.822, 9.256], [4.932, 6.495, 10.44], [0.592, 7.601, 12.233], [7.697, 0.242, 5.82], [2.553, 4.182, 14.518], [8.454, 5.959, 6.176], [5.09, 9.988, 11.835], [2.864, 3.413, 11.647], [7.585, 6.285, 16.358], [3.634, 6.554, 8.158], [2.22, 6.694, 5.994], [9.336, 1.553, 12.462], [1.938, 1.7, 6.909], [7.77, 4.581, 5.586], [6.352, 8.117, 6.08], [4.83, 7.526, 5.936], [7.678, 5.061, 9.97], [5.159, 9.96, 10.186], [8.978, 6.888, 13.388], [3.028, 2.708, 6.207], [8.905, 8.811, 8.965], [8.961, 5.59, 9.232], [8.655, 2.882, 7.103], [9.23, 2.134, 9.703], [7.462, 7.155, 17.7], [4.504, 3.43, 11.712], [2.53, 2.209, 10.555], [8.94, 2.636, 11.279], [7.491, 9.409, 8.464], [9.236, 10.458, 5.377], [0.541, 7.594, 7.894], [1.592, 8.573, 11.347], [6.641, 9.567, 5.348], [3.904, 3.24, 8.555], [10.012, 4.357, 8.925], [6.712, 9.856, 9.805], [6.643, 8.289, 7.663], [3.84, 7.292, 9.623], [7.398, 7.012, 13.623], [2.178, 9.591, 12.444], [7.672, 0.173, 7.455], [9.06, 5.724, 16.063], [0.144, 10.117, 7.662], [0.609, 8.67, 5.493], [5.844, 3.1, 6.792], [0.024, 8.908, 8.742], [0.727, 7.261, 6.294], [7.322, 1.73, 5.268], [10.196, 7.96, 13.519], [2.495, 3.138, 13.234], [2.128, 4.761, 11.168], [1.306, 0.767, 5.737], [0.179, 10.134, 6.031], [5.622, 9.278, 13.265], [0.671, 2.4, 7.71], [6.713, 8.178, 12.753], [3.73, 6.478, 6.56], [7.495, 7.1, 5.534], [4.716, 0.996, 9.869], [7.357, 3.101, 6.175], [0.07, 7.232, 17.828], [3.022, 8.667, 16.436], [7.355, 7.04, 23.304], [6.185, 3.598, 19.468], [4.922, 3.497, 17.814], [8.503, 1.79, 23.731], [2.4, 3.122, 18.573], [8.829, 3.542, 21.918], [3.529, 0.927, 15.927], [5.296, 10.366, 17.853], [3.252, 5.286, 23.729], [0.855, 3.537, 21.726], [0.816, 8.79, 23.684], [0.936, 10.413, 19.587], [9.004, 1.682, 17.644], [8.504, 8.788, 23.732], [0.696, 3.644, 19.554], [6.103, 3.542, 21.719], [3.68, 9.157, 18.272], [1.954, 1.798, 16.89], [0.878, 6.981, 19.637], [7.355, 3.54, 23.305], [3.258, 8.794, 23.728], [6.062, 8.792, 23.673], [4.694, 8.792, 22.198], [10.416, 1.775, 20.047], [9.946, 8.791, 22.209], [3.258, 1.791, 23.728], [9.804, 3.935, 11.7], [3.574, 3.54, 21.911], [7.952, 0.252, 18.626], [4.673, 7.129, 18.018], [1.244, 5.11, 14.547], [3.579, 7.041, 21.918], [2.123, 8.616, 19.477], [4.694, 1.792, 22.198], [7.358, 0.039, 23.305], [0.814, 1.792, 23.686], [9.946, 1.791, 22.21], [2.108, 3.539, 23.308], [6.27, 10.402, 19.648], [10.164, 8.792, 20.077], [8.827, 7.043, 21.913], [6.058, 5.291, 23.676], [2.108, 7.04, 23.309], [6.105, 7.039, 21.717], [0.857, 7.043, 21.725], [4.739, 5.187, 19.945], [3.578, 0.043, 21.912], [10.122, 5.297, 20.066], [7.38, 2.729, 18.07], [2.112, 0.04, 23.31], [9.579, 9.44, 13.684], [6.215, 6.927, 19.492], [2.514, 0.441, 18.435], [0.064, 2.983, 17.645], [5.398, 1.747, 20.086], [0.81, 5.295, 23.677], [4.443, 8.573, 14.12], [8.5, 5.293, 23.728], [4.692, 5.29, 22.2], [3.478, 4.846, 18.294], [6.062, 1.793, 23.672], [2.062, 5.377, 19.612], [2.642, 3.376, 15.907], [0.552, 6.238, 16.077], [4.821, 8.892, 20.04], [8.831, 0.04, 21.919], [0.856, 0.039, 21.729], [6.106, 0.04, 21.719], [9.667, 0.799, 14.233], [9.942, 5.294, 22.204], [5.728, 4.538, 14.595], [6.644, 5.58, 13.304], [4.27, 7.024, 15.833], [7.31, 2.807, 11.534], [5.817, 2.767, 14.522], [7.334, 8.58, 19.808], [2.565, 9.853, 14.632], [0.615, 7.826, 14.879], [0.906, 0.924, 15.211], [7.252, 5.269, 19.592], [10.405, 0.065, 17.875], [8.876, 8.776, 18.299], [6.187, 0.092, 13.998], [6.276, 5.307, 16.172], [3.949, 5.135, 14.468], [5.786, 1.74, 12.562], [2.478, 5.933, 16.865], [6.065, 4.925, 11.176], [0.402, 5.167, 10.987], [5.53, 1.713, 16.517]]}, "structure_after_r2SCAN": {"cell_angstrom": [10.5, 10.5, 29.0], "elements": "O O O O Si O Si O O O O O Si O O Si Si Si O Si Si O O O Si O Si O O Si O O O Si O O O O O Si Si O O Si O O O O O Si Si O O O O O O Si Si O Si O O O Si Si O O Si O O Si O O Hf Hf O O O O O O O O O Hf Hf O Hf O Hf Hf Hf Hf O O Hf O Hf O O O O O O O O Hf Hf O Hf Hf Hf O O O Hf O O O O O O Hf O Hf O O O O O O Hf Hf O O O Hf O O O O Hf Hf Ga O Y O O O Y O O O O Y O O O Y O Y Ga Y", "tags": "10110000110111101011100100001110110111110001000101110100000011100101001011211212112221121211122221221211121222221122222121121111121221211112221211111111111111111111", "positions_angstrom": [[2.498, 7.357, 10.492], [8.443, 6.073, 7.809], [7.155, 7.043, 14.851], [4.197, 8.883, 9.322], [9.724, 2.888, 8.291], [2.887, 0.908, 7.995], [4.263, 3.494, 6.963], [10.034, 6.24, 5.8], [0.719, 9.176, 10.143], [8.283, 0.87, 15.501], [4.219, 4.968, 6.296], [9.937, 6.442, 10.182], [3.443, 1.798, 9.233], [4.982, 6.542, 10.383], [0.639, 7.299, 12.221], [7.697, 0.242, 5.82], [2.176, 3.784, 14.304], [8.454, 5.959, 6.176], [4.966, 9.865, 11.75], [2.716, 3.208, 11.621], [7.156, 5.808, 15.96], [3.634, 6.554, 8.158], [2.22, 6.694, 5.994], [9.101, 1.417, 12.36], [1.938, 1.7, 6.909], [7.77, 4.581, 5.586], [6.352, 8.117, 6.08], [4.83, 7.526, 5.936], [7.658, 5.048, 9.94], [5.1, 9.915, 10.119], [8.737, 6.607, 12.824], [3.028, 2.708, 6.207], [8.902, 8.824, 8.964], [8.966, 5.572, 9.234], [8.655, 2.882, 7.103], [9.211, 2.086, 9.648], [6.963, 6.587, 17.342], [4.366, 3.247, 11.709], [2.415, 2.108, 10.435], [8.834, 2.574, 11.204], [7.491, 9.409, 8.464], [9.236, 10.458, 5.377], [0.541, 7.594, 7.894], [1.538, 8.372, 11.301], [6.641, 9.567, 5.348], [3.904, 3.24, 8.555], [10.012, 4.357, 8.925], [6.667, 9.841, 9.785], [6.643, 8.289, 7.663], [3.842, 7.287, 9.594], [7.19, 6.736, 13.257], [2.103, 9.446, 12.32], [7.672, 0.173, 7.455], [8.519, 4.988, 15.736], [0.144, 10.117, 7.662], [0.609, 8.67, 5.493], [5.844, 3.1, 6.792], [0.024, 8.908, 8.742], [0.727, 7.261, 6.294], [7.322, 1.73, 5.268], [9.935, 7.606, 13.29], [2.262, 2.66, 13.097], [2.019, 4.608, 11.267], [1.306, 0.767, 5.737], [0.179, 10.134, 6.031], [5.451, 9.058, 13.153], [0.671, 2.4, 7.71], [6.588, 8.066, 12.572], [3.73, 6.478, 6.56], [7.495, 7.1, 5.534], [4.709, 0.987, 9.862], [7.357, 3.101, 6.175], [-0.52, 6.592, 17.491], [2.602, 8.31, 16.042], [6.879, 6.424, 22.898], [5.762, 3.041, 19.093], [4.634, 3.05, 17.387], [8.026, 1.174, 23.326], [2.166, 2.576, 18.37], [8.353, 2.925, 21.513], [3.4, 0.719, 15.679], [4.826, 9.763, 17.477], [2.776, 4.67, 23.324], [0.379, 2.921, 21.32], [0.34, 8.173, 23.279], [0.467, 9.781, 19.194], [8.726, 1.134, 17.452], [8.028, 8.172, 23.326], [0.38, 3.091, 19.205], [5.627, 2.926, 21.314], [3.224, 8.596, 17.928], [1.797, 1.423, 16.681], [0.384, 6.392, 19.236], [6.879, 2.924, 22.9], [2.782, 8.177, 23.323], [5.586, 8.175, 23.268], [4.218, 8.176, 21.793], [9.901, 1.185, 19.581], [9.47, 8.174, 21.804], [2.781, 1.174, 23.322], [9.701, 3.841, 11.674], [3.098, 2.924, 21.505], [7.413, -0.305, 18.09], [4.155, 6.535, 17.638], [0.768, 4.544, 14.212], [3.102, 6.424, 21.513], [1.634, 8.021, 19.074], [4.218, 1.176, 21.793], [6.882, -0.577, 22.9], [0.337, 1.175, 23.281], [9.47, 1.175, 21.805], [1.632, 2.922, 22.903], [5.811, 9.82, 19.232], [9.679, 8.185, 19.688], [8.351, 6.427, 21.508], [5.581, 4.675, 23.27], [1.632, 6.424, 22.904], [5.628, 6.422, 21.312], [0.38, 6.427, 21.319], [4.283, 4.62, 19.552], [3.101, -0.573, 21.506], [9.706, 4.664, 19.678], [7.08, 2.203, 17.784], [1.636, -0.576, 22.905], [9.495, 9.151, 13.361], [5.754, 6.354, 19.111], [2.062, -0.127, 18.094], [-0.163, 2.437, 17.297], [4.958, 1.163, 19.666], [0.334, 4.678, 23.272], [4.282, 8.25, 13.901], [8.024, 4.677, 23.323], [4.215, 4.674, 21.795], [3.109, 4.372, 17.818], [5.586, 1.177, 23.267], [1.625, 4.849, 19.11], [2.362, 3.128, 15.766], [0.002, 5.591, 15.784], [4.359, 8.287, 19.657], [8.354, -0.576, 21.514], [0.38, -0.577, 21.324], [5.629, -0.577, 21.313], [9.523, 0.485, 14.033], [9.466, 4.677, 21.799], [5.291, 4.265, 14.086], [6.308, 5.386, 12.906], [3.751, 6.603, 15.447], [7.187, 2.729, 11.315], [5.646, 2.534, 14.265], [6.877, 8.024, 19.434], [2.519, 9.707, 14.408], [-0.025, 7.233, 14.756], [0.749, 0.596, 15.007], [6.806, 4.722, 19.263], [9.911, -0.61, 17.527], [8.38, 8.203, 17.886], [5.896, -0.128, 13.982], [5.702, 5.13, 15.643], [3.488, 4.793, 14.075], [5.771, 1.536, 12.384], [1.974, 5.545, 16.477], [5.855, 4.686, 10.767], [0.307, 5.177, 11.174], [5.5, 1.221, 16.134]]}, "run_times": ["melt and quench of 2 cells with the learned potential PET-MAD, 64 runs (164 atoms): 2,831 to 5,038 s each on 4 vCPUs (AMD EPYC, Intel Xeon).", "r²SCAN relaxation, 128 runs (164 atoms): 103 to 878 s each on 16 vCPUs (AMD EPYC, Intel Xeon).", "HSE06 single point, 4 runs (164 atoms): 434 to 702 s each on 16 vCPUs (AMD EPYC, Intel Xeon)."]}